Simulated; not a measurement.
{"formula": "Ba2Mg3H10", "space_group": "C2/m", "property": "band gap", "method": {"name": "HSE06, without phonons or spin–orbit coupling, but for the values that name the coupling", "program": "dft"}, "notes": ["HSE06's band edges were sought on its k-mesh, at points where the ground state's bands lie at or near their edges, and where its own levels pointed to a narrower gap. So a place that symmetry doesn't fix is usually taken from those bands, and is only rough.", "Coordinates of k are in the reciprocal axes of the conventional cell."], "values": {"band_gap_eV": 4.03, "gap_type": "indirect", "valence_top_at": "near k = (0.93, 0.31, −0.01)", "conduction_bottom_at": "zone-boundary point k = (1, 0, −0.5)", "least_direct_gap_eV": 4.47, "least_direct_gap_at": "Γ", "band_gap_with_spin_orbit_eV": 4.03}, "structure": {"cell": {"a": 17.936, "b": 5.835, "c": 7.836, "beta": 111.92}, "sites": [["Ba", "4i", 0.1149, 0, 0.7238], ["Ba", "4i", 0.215, 0, 0.3064], ["Mg", "4g", 0, 0.2457, 0], ["Mg", "4i", 0.3266, 0, 0.988], ["Mg", "4i", 0.4268, 0, 0.5547], ["H", "4e", 0.25, 0.25, 0], ["H", "4h", 0, 0.2811, 0.5], ["H", "4i", 0.0226, 0, 0.1804], ["H", "4i", 0.2671, 0, 0.7265], ["H", "4i", 0.3651, 0, 0.2552], ["H", "4i", 0.4771, 0, 0.8231], ["H", "8j", 0.1097, 0.2405, 0.0177], ["H", "8j", 0.1502, 0.2639, 0.4847]], "relaxed_in": "r²SCAN", "starting_structure": "a calculated one from the Materials Project"}, "ground_state": {"method": "r²SCAN", "program": "dft", "energy_above_hull_meV_per_atom": 0, "band_gap_eV": 3.61, "magnetic_order": "none"}, "notes_on_the_results": {"notes": ["Spin–orbit coupling doesn't change the gap in r²SCAN on this structure, and so is taken not to change HSE06's."], "on_the_method": {"known_error": "In our tests on crystals other than halides to which it gave 4 to 6 eV, HSE06 missed 14 measured band gaps by 0.4 eV on average, nearly always too narrow, and 28 edges of absorption by as much, either way."}}, "run_times": {"this_property": ["HSE06 single point with band energies (30 atoms, 16 k-points, bands at 7 k-points): 27 s on 16 vCPUs (AMD EPYC).", "r²SCAN+SOC single point with band energies (30 atoms, 24 k-points, with a search for the band edges over many further k-points): 20 s on 16 vCPUs (AMD EPYC).", "Together these used 13 vCPU-minutes.", "Of these, the runs added for a study of the band edges with spin–orbit coupling (methods run: r²SCAN+SOC) used 5.3 vCPU-minutes.", "A calculation may also rest on runs that weren't added for it."]}}